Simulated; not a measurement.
{"formula": "Li4US4", "space_group": "C2/m", "property": "band gap", "method": {"name": "HSE06, without phonons or spin–orbit coupling", "program": "dft", "known_error": "We have no test on such magnets, and in our tests on four magnetic dioxides of actinides HSE06 missed the measured gap by 0.3 eV on average."}, "notes": ["Whether the gap is direct is judged in the zone of the magnetic cell, which is twice as large as the crystal's primitive cell and folds its bands.", "Spin–orbit coupling, which is left out, splits a partly filled f shell, and may change this gap markedly.", "The remaining notes are on the crystal's structure and ground state.", "A partly filled 5f shell has several states in r²SCAN, and a calculation can end in one that is up to 0.1 eV per atom above the lowest, with another gap and another ranking of the magnetic orders.", "The ground state's moments on uranium are the spins alone, without the orbital moments that spin–orbit coupling brings. The real moments on uranium, and their order, may be quite different, or they may vanish.", "r²SCAN puts the filled 5f levels of uranium too high and the empty ones too low, so the real gap may be much wider than r²SCAN's.", "r²SCAN can choose the wrong magnetic order, or give one to a crystal that really has none."], "values": {"band_gap_eV": 2.7, "gap_type": "indirect", "least_direct_gap_eV": 2.74, "band_gap_with_spin_orbit_eV": null}, "structure": {"cell": {"a": 12.56, "b": 3.92, "c": 9.346, "beta": 125.4}, "sites": [["Li", "4i", 0.2032, 0, 0.8164], ["Li", "4i", 0.3492, 0, 0.6235], ["U", "2a", 0, 0, 0], ["S", "4i", 0.2334, 0, 0.3066], ["S", "4i", 0.4188, 0, 0.1202]], "relaxed_in": "r²SCAN", "starting_structure": "a calculated one from the Alexandria database"}, "ground_state": {"method": "r²SCAN", "program": "dft", "energy_above_hull_meV_per_atom": 26, "band_gap_eV": 0.62, "band_gap_with_spin_orbit_eV": 0.44, "magnetic_order": "antiferromagnetic"}, "notes_on_the_results": {"notes": ["HSE06 was started in more than one way, since it can stay in whichever state of an open shell it begins with.", "The run that is given began from a filling of the orbitals that a search in PBEsol+U had found, with a U on the d or f orbitals in its semilocal first stage alone.", "It ends 0.6 meV per atom below the state that HSE06 reaches from r²SCAN's moments alone, on the same structure.", "Its orbitals have less symmetry than the structure, which wasn't relaxed in that state.", "A distortion would probably widen the gap, and an edge may lie at only some of the k-points that the structure makes equivalent.", "Another state of the electrons lies only 0.6 meV per atom above this one in HSE06, and has a gap of about 2.5 eV, so the result hangs on a very small difference in energy.", "HSE06 with spin–orbit coupling isn't set up here for magnets. The change that the coupling makes in r²SCAN would leave a gap of 2.52 eV, but what it does to this partly filled shell there needn't hold in HSE06."]}, "run_times": {"this_property": ["HSE06 single point with band energies, 2 runs (18 atoms, 30 k-points, bands at 9 k-points, spin-polarised): 14 to 74 min each on 16 vCPUs (Intel Xeon).", "PBEsol+U single point, 3 runs (18 atoms, 8 k-points, spin-polarised): 9 to 43 s each on 4 vCPUs (Intel Xeon), summing to 72 s.", "PBEsol+U search for the lowest filling of the orbitals (18 atoms, 8 k-points, spin-polarised, light settings): 6.7 min on 4 vCPUs (Intel Xeon).", "Together these used 24 vCPU-hours."]}}